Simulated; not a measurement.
{"formula": "Sc2Zn3In3", "space_group": "Pm", "property": "orbital make-up of the electronic states", "method": {"name": "r²SCAN, with Löwdin's projections of the states", "program": "our DFT code", "known_error": "In our tests on 61 crystals, our DFT code and VASP agreed within 0.05 eV on a centre and 1 point on a share nine times in ten, but another choice of orbitals often changes a share by 10 to 60% of itself, and typically moves a centre by 0.1 eV, or by 0.3 for an early metal's d and 0.7 for a metal's p."}, "notes": ["Our DFT code projects the states on free atoms' orbitals, made orthogonal by Löwdin's method, and our own script averages over energy, so counts and shares are approximate.", "A shell's centre is the mean energy of the middle 80% of its filled states, over all its element's atoms, and its marks are the means around their 10% and 90% points. Its count includes its share of the bonds, so a formally empty shell has one too.", "In our tests against measurement (in arXiv:1505.05245 and arXiv:2007.11150), r²SCAN put the d states of Zn and Cd 1.6 to 3.2 eV too high.", "Energies are from the Fermi level, and states are counted down to −17 eV. A shell may have gaps between its marks, so its centre is a mean and needn't be a level. Weight in a distant band can pull a mark far out, and the centre too.", "Densities of states are of both spins, and are converged to about 5%, except beside narrow peaks and in dips. Those at the Fermi level are averaged over about 0.1 eV, so beside a steep edge they take in its tail.", "The rest of the states lies in shells that aren't named, such as most elements' outer s, or in no orbital, as between the atoms. Most metals' empty p shells aren't projected on, so their neighbours' counts and shares take in part of that weight.", "The d shell of Sc is wide enough to take in part of the neighbours' states, so its weight in the filled states and at the Fermi level can be too high.", "These states are calculated without spin–orbit coupling, which would split In 5p."], "values": {"filled_shells": {"Sc 3d": {"electrons_per_atom": 2.2, "centre_eV": -1.81, "lower_mark_eV": -5.4, "upper_mark_eV": -0.3}, "Zn 3d": {"electrons_per_atom": 10.0, "centre_eV": -7.65, "lower_mark_eV": -7.9, "upper_mark_eV": -7.4}, "In 5s": {"electrons_per_atom": 1.3, "centre_eV": -6.1, "lower_mark_eV": -9.0, "upper_mark_eV": -2.4}, "In 5p": {"electrons_per_atom": 2.7, "centre_eV": -3.28, "lower_mark_eV": -7.4, "upper_mark_eV": -0.8}}, "states_at_the_fermi_level_per_eV_per_atom": 0.33, "mean_states_per_eV_per_atom_in_ranges_from_the_fermi_level": {"−1.5 to 0 eV": 0.43, "−0.3 to 0 eV": 0.34, "0 to 0.3 eV": 0.4, "0 to 1.5 eV": 0.55}, "shares_at_the_fermi_level_percent": {"Sc 3d": 50, "In 5p": 26, "In 5s": 4, "Zn 3d": 1, "the rest": 19}, "states_at_the_fermi_level_per_eV_per_atom_of_its_element": {"Sc 3d": 0.66, "Zn 3d": 0.008, "In 5s": 0.04, "In 5p": 0.23}}, "structure": {"cell": {"a": 6.117, "b": 4.632, "c": 6.161, "beta": 117.28}, "sites": [["Sc", "1a", 0, 0, 0], ["Sc", "1b", 0.3195, 0.5, 0.6786], ["Zn", "1a", -0.002, 0, 0.4878], ["Zn", "1a", 0.4832, 0, 0.5216], ["Zn", "1b", 0.8548, 0.5, 0.1944], ["In", "1a", 0.5268, 0, 0.0237], ["In", "1b", 0.3334, 0.5, 0.1944], ["In", "1b", 0.8159, 0.5, 0.6551]], "relaxed_in": "r²SCAN", "starting_structure": "a calculated one from the Open Quantum Materials Database"}, "ground_state": {"method": "r²SCAN", "program": "our DFT code", "energy_above_hull_meV_per_atom": 76, "magnetic_order": "none"}, "notes_on_the_results": {"notes": ["Within 1.5 eV of the Fermi level the density of states, per eV and atom and averaged over about 0.1 eV, is highest (1.17) at +1.45 eV. Within 1.5 eV of the Fermi level it is lowest (0.32) at −0.05 eV."]}, "run_times": {"this_property": ["Our DFT code, r²SCAN single point with density of states (8 atoms, 392 k-points, 2,016-point k-mesh for the density of states): 44 s on 16 vCPUs (AMD EPYC)."]}}